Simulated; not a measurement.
{"material": "Fm-3m ThGe(100) on P4/nmm Ta₂Se(001)", "family": "joints between two conductors", "design": {"substrate": "Ta2Se", "film": "ThGe", "fit": 1}, "method": "One abrupt interface between two stoichiometric slabs in vacuum, at 0 K, with the film strained to the substrate. Indices are on the axes of each space group's standard setting. Each crystal was relaxed beforehand in r²SCAN+rVV10 in VASP. The learned potential PET-MAD ranked its faces and endings, and with D3 chose the arrangement, and but for magnetic metals and some other magnets set the film's thinning and inner displacements and each slab's far face, which DFT holds as they are. r²SCAN+rVV10 in our DFT code (PAW, 480 eV, dipole correction) relaxed up to 6 Å on each side of the interface, and the same atoms of each slab alone, for up to three pairs of endings. The values are those of the pair with the highest work of separation less the cost of its two cuts, which is the potential's less what the bare slabs gain in DFT.", "check_against_measurements": {"summary": "The works were compared with published values for 30 pairs. The 6 pairs of solid elements, whose values rest on estimated surface energies, were 0.27 J/m² off (root mean square), but the 24 of a metal on a carbide, nitride or boride, mostly measured as liquid drops and then raised by 28% (the median by which the solid metals' calculated surface energies exceed their liquids' measured surface tensions), were 1.3 J/m² too high on average, and their differences hardly beat predicting none (1.15 against 1.26 J/m²). The work functions of 41 faces, nearly all of elements, were 0.31 eV off, and 0.11 eV too low on average. Works between other compounds, and the distance, are unchecked. About a fifth of the library was added after this comparison: most of its magnets, ordered alloys and semimetals, every crystal of over 24 atoms, and those with Pr, Nd or a noble gas.", "properties": {"work of separation": {"bar": "missed, with an error in a change of 1.18 J/m², against a bar of 0.45 and 1.44 for predicting no change", "least_change_taken_as_resolved": "1.45 J/m²"}, "contact potential": {"bar": "missed, with an error in a change of 0.41 eV, against a bar of 0.30 and 0.82 for predicting no change", "least_change_taken_as_resolved": "0.45 eV"}}}, "warnings": ["Nothing tests how far the two crystals would react in time, or whether this interface could be grown. Other faces, endings or oxygen contents can give very different values."], "substrate": {"formula": "Ta2Se", "space_group": "P4/nmm", "lattice_lengths_A": [3.366, 3.366, 9.98], "face": "(001)", "cells_in_the_ending": 1, "outer_planes_before_relaxing": "Se, Ta at 1.2 Å, Ta at 2.8 Å", "on_the_relaxed_bare_face": "each element's outermost atom lies at a depth of 0.0 Å for Se and 1.2 Å for Ta", "bare_work_function_eV": 3.73}, "film": {"formula": "ThGe", "space_group": "Fm-3m", "lattice_lengths_A": [6.074, 6.074, 6.074], "face": "(100)", "cells_in_the_ending": 1, "outer_planes_before_relaxing": "ThGe, ThGe at 3.0 Å", "on_the_relaxed_bare_face": "each element's outermost atom lies at a depth of 0.0 Å for Ge and 0.1 Å for Th", "note": "The lattice lengths are the unstrained crystal's, and the bare levels the strained film's.", "bare_work_function_eV": 3.85}, "fit": "5 cells of ThGe(100) on 8 of Ta₂Se(001), with [031] along [110], in 90.7 Å² and 136 atoms; the film is strained by −0.9% and −0.9% in the plane and +0.3% along its normal", "values": {"work_of_separation_J_per_m2": 0.72, "shortest_distance_across_A": 3.04, "contact_potential_eV": 0.12}, "standard_errors": {}, "definitions": {"work_of_separation_J_per_m2": "The energy to part the interface into two relaxed slabs, with the film still strained.", "shortest_distance_across_A": "The shortest distance between an atom of the substrate and one of the film.", "contact_potential_eV": "The film's work function less the substrate's, on the bare faces that join."}, "search": ["the learned potential PET-MAD, with D3's dispersion, relaxed 32 placings, and has a work of separation of 0.79 J/m² for this one", "Ta₂Se ends, before relaxing and in one cell of its face, in Se, Ta at 1.2 Å, Ta at 2.8 Å", "ThGe ends, before relaxing and in one cell of its face, in ThGe, ThGe at 3.0 Å"], "other_endings": [], "bonding": "shortest distance across 3.04 Å (Ge–Se, the film's atom first); contacts within 1.17 times their covalent radii and 0.7 Å of both atoms' shortest: Th–Se 9.9 per nm² at 3.10–3.73 Å, Th–Ta 1.1 per nm² at 4.08 Å", "structure": {"cell_A": [[6.733, 6.733, 0.0], [-6.733, 6.733, 0.0], [0.0, 0.0, 43.2]], "symbols": "Se Ta Ta Ta Ta Se Se Ta Ta Ta Ta Se Se Ta Ta Ta Ta Se Se Ta Ta Ta Ta Se Se Ta Ta Ta Ta Se Se Ta Ta Ta Ta Se Se Ta Ta Ta Ta Se Se Ta Ta Ta Ta Se Se Ta Ta Ta Ta Se Se Ta Ta Ta Ta Se Se Ta Ta Ta Ta Se Se Ta Ta Ta Ta Se Se Ta Ta Ta Ta Se Se Ta Ta Ta Ta Se Se Ta Ta Ta Ta Se Se Ta Ta Ta Ta Se Th Ge Th Ge Th Ge Th Ge Th Ge Th Ge Th Ge Th Ge Th Ge Th Ge Th Ge Th Ge Th Ge Th Ge Th Ge Th Ge Th Ge Th Ge Th Ge Th Ge", "substrate_atoms": 96, "positions_from_the_learned_potential_A": [[-3.37, 5.05, 7.0], [-1.69, 3.36, 8.21], [-3.37, 5.05, 9.81], [-1.68, 3.37, 11.33], [-3.37, 5.05, 12.96], [-1.68, 3.37, 14.17], [-3.37, 5.05, 16.95], [-1.68, 3.37, 18.16], [-3.37, 5.05, 19.79], [-1.69, 3.37, 21.31], [-3.37, 5.05, 22.91], [-1.68, 3.34, 24.22], [-3.37, 8.42, 7.0], [-1.69, 6.73, 8.21], [-3.37, 8.42, 9.81], [-1.68, 6.73, 11.33], [-3.37, 8.42, 12.96], [-1.68, 6.73, 14.17], [-3.37, 8.42, 16.95], [-1.68, 6.73, 18.16], [-3.37, 8.42, 19.79], [-1.69, 6.74, 21.3], [-3.37, 8.44, 22.9], [-1.69, 6.72, 24.13], [-0.0, 1.69, 7.0], [-5.05, 6.73, 8.21], [0.0, 1.68, 9.81], [-5.05, 6.73, 11.33], [0.0, 1.68, 12.96], [-5.05, 6.73, 14.17], [0.0, 1.68, 16.95], [-5.05, 6.73, 18.16], [0.0, 1.68, 19.79], [-5.05, 6.74, 21.29], [-0.02, 1.69, 22.92], [-5.05, 6.78, 24.13], [-0.0, 5.05, 7.0], [1.68, 3.36, 8.21], [0.0, 5.05, 9.81], [1.68, 3.37, 11.33], [-0.0, 5.05, 12.96], [1.68, 3.37, 14.17], [-0.0, 5.05, 16.95], [1.68, 3.37, 18.16], [-0.0, 5.05, 19.79], [1.68, 3.37, 21.3], [-0.02, 5.03, 22.9], [1.67, 3.38, 24.17], [-0.0, 8.42, 7.0], [1.68, 6.73, 8.21], [0.0, 8.42, 9.81], [1.68, 6.73, 11.33], [-0.0, 8.42, 12.96], [1.68, 6.73, 14.17], [-0.0, 8.42, 16.95], [1.68, 6.73, 18.16], [-0.0, 8.42, 19.79], [1.68, 6.73, 21.3], [0.0, 8.43, 22.89], [1.71, 6.75, 24.13], [-0.0, 11.78, 7.0], [1.68, 10.1, 8.21], [0.0, 11.78, 9.81], [1.68, 10.1, 11.33], [-0.0, 11.78, 12.96], [1.68, 10.1, 14.17], [-0.0, 11.78, 16.95], [1.68, 10.1, 18.16], [-0.0, 11.78, 19.79], [1.69, 10.09, 21.31], [0.02, 11.79, 22.91], [1.67, 10.13, 24.19], [3.36, 5.05, 7.0], [-1.69, 10.1, 8.21], [3.37, 5.05, 9.81], [-1.68, 10.1, 11.33], [3.37, 5.05, 12.96], [-1.68, 10.1, 14.17], [3.37, 5.05, 16.95], [-1.68, 10.1, 18.16], [3.37, 5.05, 19.79], [-1.68, 10.11, 21.31], [3.37, 5.04, 22.91], [-1.69, 10.1, 24.18], [3.36, 8.42, 7.0], [5.05, 6.73, 8.21], [3.37, 8.42, 9.81], [5.05, 6.73, 11.33], [3.37, 8.42, 12.96], [5.05, 6.73, 14.17], [3.37, 8.42, 16.95], [5.05, 6.73, 18.16], [3.37, 8.42, 19.79], [5.05, 6.73, 21.29], [3.38, 8.41, 22.92], [5.1, 6.72, 24.16], [-4.99, 6.02, 36.03], [0.39, 1.98, 36.2], [0.39, 1.99, 33.07], [-5.0, 6.03, 33.09], [-5.0, 6.03, 30.11], [0.39, 1.99, 29.96], [0.38, 1.99, 26.92], [-5.02, 6.01, 27.09], [-0.95, 4.68, 36.03], [-2.3, 7.37, 36.2], [-2.3, 7.37, 33.07], [-0.96, 4.68, 33.09], [-0.96, 4.68, 30.1], [-2.3, 7.38, 30.04], [-2.32, 7.39, 27.07], [-0.94, 4.7, 27.06], [0.39, 8.72, 36.03], [-0.95, 11.41, 36.2], [-0.95, 11.41, 33.07], [0.39, 8.72, 33.09], [0.39, 8.73, 30.09], [-0.96, 11.42, 30.0], [-0.99, 11.43, 27.0], [0.37, 8.72, 27.03], [4.43, 7.37, 36.03], [3.09, 10.06, 36.2], [3.09, 10.06, 33.07], [4.43, 7.37, 33.09], [4.43, 7.38, 30.11], [3.08, 10.07, 30.01], [3.09, 10.08, 27.01], [4.4, 7.4, 27.08], [3.09, 3.33, 36.03], [1.74, 6.02, 36.2], [1.74, 6.03, 33.07], [3.08, 3.33, 33.09], [3.08, 3.33, 30.1], [1.73, 6.04, 30.05], [1.73, 6.01, 27.09], [3.08, 3.32, 27.06]], "relaxed_positions_A": [[-3.37, 5.05, 7.0], [-1.69, 3.36, 8.21], [-3.37, 5.05, 9.81], [-1.68, 3.37, 11.33], [-3.37, 5.05, 12.96], [-1.68, 3.37, 14.17], [-3.37, 5.05, 16.95], [-1.68, 3.37, 18.16], [-3.37, 5.05, 19.79], [-1.69, 3.36, 21.3], [-3.38, 5.06, 22.93], [-1.69, 3.35, 24.2], [-3.37, 8.42, 7.0], [-1.69, 6.73, 8.21], [-3.37, 8.42, 9.81], [-1.68, 6.73, 11.33], [-3.37, 8.42, 12.96], [-1.68, 6.73, 14.17], [-3.37, 8.42, 16.95], [-1.68, 6.73, 18.16], [-3.37, 8.42, 19.79], [-1.69, 6.74, 21.29], [-3.4, 8.42, 22.92], [-1.68, 6.71, 24.12], [-0.0, 1.69, 7.0], [-5.05, 6.73, 8.21], [0.0, 1.68, 9.81], [-5.05, 6.73, 11.33], [0.0, 1.68, 12.96], [-5.05, 6.73, 14.17], [0.0, 1.68, 16.95], [-5.05, 6.73, 18.16], [0.0, 1.68, 19.79], [-5.05, 6.74, 21.28], [-0.01, 1.67, 22.95], [-5.06, 6.75, 24.16], [-0.0, 5.05, 7.0], [1.68, 3.36, 8.21], [0.0, 5.05, 9.81], [1.68, 3.37, 11.33], [0.0, 5.05, 12.96], [1.68, 3.37, 14.17], [0.0, 5.05, 16.95], [1.68, 3.37, 18.16], [0.0, 5.05, 19.79], [1.68, 3.37, 21.3], [-0.01, 5.02, 22.93], [1.68, 3.37, 24.17], [-0.0, 8.42, 7.0], [1.68, 6.73, 8.21], [0.0, 8.42, 9.81], [1.68, 6.73, 11.33], [0.0, 8.42, 12.96], [1.68, 6.73, 14.17], [0.0, 8.42, 16.95], [1.68, 6.73, 18.16], [0.0, 8.42, 19.79], [1.68, 6.73, 21.29], [0.0, 8.43, 22.91], [1.69, 6.75, 24.11], [-0.0, 11.78, 7.0], [1.68, 10.1, 8.21], [0.0, 11.78, 9.81], [1.68, 10.1, 11.33], [0.0, 11.78, 12.96], [1.68, 10.1, 14.17], [0.0, 11.78, 16.95], [1.68, 10.1, 18.16], [0.0, 11.78, 19.79], [1.69, 10.1, 21.3], [0.01, 11.81, 22.93], [1.67, 10.12, 24.16], [3.36, 5.05, 7.0], [-1.69, 10.1, 8.21], [3.37, 5.05, 9.81], [-1.68, 10.1, 11.33], [3.37, 5.05, 12.96], [-1.68, 10.1, 14.17], [3.37, 5.05, 16.95], [-1.68, 10.1, 18.16], [3.37, 5.05, 19.79], [-1.68, 10.1, 21.3], [3.38, 5.04, 22.93], [-1.7, 10.09, 24.15], [3.36, 8.42, 7.0], [5.05, 6.73, 8.21], [3.37, 8.42, 9.81], [5.05, 6.73, 11.33], [3.37, 8.42, 12.96], [5.05, 6.73, 14.17], [3.37, 8.42, 16.95], [5.05, 6.73, 18.16], [3.37, 8.42, 19.79], [5.05, 6.73, 21.29], [3.39, 8.41, 22.93], [5.07, 6.73, 24.18], [-4.99, 6.04, 36.06], [0.39, 2.0, 36.24], [0.39, 2.0, 33.1], [-5.0, 6.04, 33.12], [-5.0, 6.04, 30.1], [0.39, 2.0, 30.05], [0.4, 2.02, 27.0], [-5.01, 6.02, 27.12], [-0.95, 4.69, 36.06], [-2.3, 7.38, 36.24], [-2.3, 7.39, 33.1], [-0.96, 4.7, 33.12], [-0.96, 4.69, 30.1], [-2.3, 7.38, 30.09], [-2.29, 7.39, 27.11], [-0.92, 4.72, 27.1], [0.39, 8.73, 36.06], [-0.95, 11.42, 36.24], [-0.95, 11.43, 33.1], [0.39, 8.73, 33.12], [0.39, 8.74, 30.08], [-0.96, 11.43, 30.06], [-0.98, 11.42, 27.02], [0.38, 8.72, 27.08], [4.43, 7.38, 36.06], [3.09, 10.08, 36.24], [3.09, 10.08, 33.1], [4.43, 7.39, 33.12], [4.44, 7.39, 30.1], [3.08, 10.08, 30.06], [3.09, 10.08, 27.02], [4.41, 7.42, 27.11], [3.09, 3.34, 36.06], [1.74, 6.04, 36.24], [1.74, 6.04, 33.1], [3.08, 3.35, 33.12], [3.08, 3.35, 30.11], [1.74, 6.04, 30.11], [1.73, 6.04, 27.13], [3.09, 3.34, 27.12]], "largest_force_eV_per_A": 0.022}, "run_times": ["structure search with the learned potential PET-MAD and D3 (136 atoms): 131 s on 16 vCPUs (AMD EPYC).", "r²SCAN+rVV10 relaxation of a slab in our DFT code, 3 runs (40 to 136 atoms): 64 to 592 s each on 16 vCPUs (AMD EPYC).", "r²SCAN+rVV10 single point of a slab in our DFT code (136 atoms): 434 s on 60 vCPUs (Intel Xeon).", "r²SCAN+rVV10 single point of a slab in our DFT code, 2 runs (40 to 96 atoms): 50 to 74 s each on 16 vCPUs (AMD EPYC)."]}